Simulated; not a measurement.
{"formula": "K2B2S7", "space_group": "C2/c", "property": "band gap under pressure", "method": {"name": "r²SCAN, from cells of slightly less and more volume with the shape and atoms relaxed, at 0 K", "program": "dft", "known_error": "In our tests of r²SCAN on nine mostly stiff crystals without moments, the gap's dE/d ln V was on average 1.0 eV from the measured one and its dE/dP 7 meV per GPa, though a soft crystal's error per GPa can be many times that."}, "notes": ["The remaining notes are on the crystal's structure and ground state.", "The gap in r²SCAN is typically 20 to 30% too narrow, by our tests."], "caution": "Some of these results are doubtful; see the notes after them.", "values": {"gap_slope_with_pressure_meV_per_GPa": 28.1, "gap_slope_with_log_volume_eV": -0.5, "least_direct_gap_slope_with_log_volume_eV": -0.49, "hydrostatic_bulk_modulus_GPa": 17.7}, "structure": {"cell": {"a": 14.943, "b": 6.846, "c": 11.811, "beta": 123.06}, "sites": [["K", "8f", 0.1012, 0.2307, 0.0228], ["B", "8f", 0.1164, 0.2756, 0.3512], ["S", "4e", 0, 0.4552, 0.25], ["S", "8f", 0.0773, 0.02, 0.2704], ["S", "8f", 0.1368, 0.2943, 0.5253], ["S", "8f", 0.2305, 0.3769, 0.3408]], "relaxed_in": "r²SCAN", "starting_structure": "a measured one from the Crystallography Open Database"}, "ground_state": {"method": "r²SCAN", "program": "dft", "energy_above_hull_meV_per_atom": 0, "band_gap_eV": 2.89, "magnetic_order": "none"}, "notes_on_the_results": {"notes": ["With 2% less and more volume (steps of 0.02 in ln V), and the shape and atoms relaxed, the pressure changes by +0.38 and −0.33 GPa, which is a bulk modulus of 17.7 GPa. Each 1% of volume changes a by 0.40%, b by 0.39% and c by 0.46%, and the angles too.", "The r²SCAN gap changes by +10 meV when squeezed and by −10 meV when stretched, so dE/d ln V is −0.50 eV and dE/dP is 28.1 meV per GPa.", "The least direct gap changes by +10 meV when squeezed and by −10 meV when stretched, so its dE/d ln V is −0.49 eV and its dE/dP is 27.9 meV per GPa.", "A slope of under 1 eV in the volume is within the method's error, so even its sign is unsure."]}, "run_times": {"this_property": ["r²SCAN relaxation in a fixed cell, 9 runs (22 atoms, 72 k-points): from 15 s (3 steps) to 29 s (6 steps) on 16 vCPUs (AMD EPYC), summing to 3.2 min.", "r²SCAN single point with band energies, 3 runs (22 atoms, 24 k-points): from 10 s (bands at 31 k-points) to 15 s (bands at 52 k-points) on 16 vCPUs (AMD EPYC), summing to 36 s.", "Together these used 60 vCPU-minutes."]}}